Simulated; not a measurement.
{"formula": "Ti5NbZn2", "space_group": "I4/mmm", "property": "Bader charges", "method": {"name": "r²SCAN, with Bader's analysis of the density", "program": "our DFT code", "known_error": "In our tests on over 100 crystals, our DFT code's and VASP's mean charges of an element differed by 0.01 e in the median, and by about 0.3 e at most, in perchlorates, where our DFT code's match a calculation with all the electrons."}, "notes": ["Sites are numbered by element in the order of the structure's list, and are given only where an element's atoms differ by 0.05 e or more.", "A Bader charge is not an oxidation state: in a salt it's usually smaller, and in an alloy it also counts how the atoms share the space.", "Our own script averages the atoms' charges, and gives any maximum of the density on a bond between two like atoms of a non-metal or metalloid to those atoms.", "Electrons between the atoms, as in an electride, count as an atom's unless the density has a maximum there.", "The remaining notes are on the crystal's structure and ground state.", "r²SCAN can give a metal moments that are too large, or that the real one lacks, and can choose the wrong order."], "structure": {"cell": {"a": 4.593, "c": 12.506}, "sites": [["Ti", "2a", 0, 0, 0], ["Ti", "8g", 0, 0.5, 0.1268], ["Nb", "2b", 0, 0, 0.5], ["Zn", "4e", 0, 0, 0.2489]], "relaxed_in": "r²SCAN", "starting_structure": "a calculated one from the Alexandria database"}, "values": {"mean_charges_e": {"Ti": 0.75, "Nb": -1.37, "Zn": -1.18}, "charges_of_unlike_sites_e": {"Ti1": 0.51, "Ti2": 0.81}, "mean_basin_volumes_Å3": {"Ti": 13.4, "Nb": 24.8, "Zn": 20.0}}, "ground_state": {"method": "r²SCAN", "program": "our DFT code", "energy_above_hull_meV_per_atom": 51, "magnetic_order": "ferromagnetic"}, "run_times": {"this_property": ["Our DFT code, r²SCAN single point with Bader charges (8 atoms, 1,024 k-points, spin-polarised): 35 s on 16 vCPUs (AMD EPYC)."]}}